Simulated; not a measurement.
{"formula": "Sr2ScMg3Sn4", "space_group": "P-4m2", "property": "electric field gradients and quadrupole couplings", "method": {"name": "r²SCAN", "program": "dft", "known_error": "In our tests on 74 crystals, 83 quadrupole couplings of various elements lay typically 10% from the measured ones, and within 25% four times in five, though small ones can be far off."}, "notes": ["The gradients are for atoms at rest. Vzz is the tensor's principal value of largest size. A coupling is the size of eQVzz/h, for the isotope's tabulated quadrupole moment Q (Stone, IAEA, INDC(NDS)-0833, 2021). A site's number counts its element's sites in the structure's order.", "Spin–orbit coupling is left out, which can move the gradients at and beside Sn. In our tests it moved some heavy elements' by next to nothing, and Bi's in Bi₂Se₃ by over half."], "caution": "Some of these results are doubtful; see the notes after them.", "structure": {"cell": {"a": 4.899, "c": 11.867}, "sites": [["Sr", "2g", 0, 0.5, 0.2699], ["Sc", "1a", 0, 0, 0], ["Mg", "1b", 0.5, 0.5, 0], ["Mg", "2g", 0, 0.5, 0.6288], ["Sn", "1c", 0.5, 0.5, 0.5], ["Sn", "1d", 0, 0, 0.5], ["Sn", "2g", 0, 0.5, 0.8637]], "relaxed_in": "r²SCAN", "starting_structure": "a calculated one from the Alexandria database"}, "values": {"sites": {"Sr": {"Vzz_1e21_V_per_m2": 0.56, "asymmetry": 0.9, "isotope": "87Sr", "quadrupole_coupling_size_MHz": 4.1, "highest_NQR_line_MHz": 0.635}, "Sc": {"Vzz_1e21_V_per_m2": 0.07, "asymmetry": 0.0, "Vzz_axis": "along c", "isotope": "45Sc", "quadrupole_coupling_size_MHz": 0.368, "highest_NQR_line_MHz": 0.079}, "Mg1": {"Vzz_1e21_V_per_m2": 0.74, "asymmetry": 0.0, "isotope": "25Mg", "quadrupole_coupling_size_MHz": 3.55, "highest_NQR_line_MHz": 1.07}, "Mg2": {"Vzz_1e21_V_per_m2": -0.58, "asymmetry": 0.06, "isotope": "25Mg", "quadrupole_coupling_size_MHz": 2.77, "highest_NQR_line_MHz": 0.831}, "Sn1": {"Vzz_1e21_V_per_m2": -19.2, "asymmetry": 0.0}, "Sn2": {"Vzz_1e21_V_per_m2": -21.0, "asymmetry": 0.0}, "Sn3": {"Vzz_1e21_V_per_m2": -10.3, "asymmetry": 0.89}}}, "ground_state": {"method": "r²SCAN", "program": "dft", "energy_above_hull_meV_per_atom": 63, "magnetic_order": "none"}, "notes_on_the_results": {"notes": ["At Sc, a coarser mesh of k-points changes the gradient by 15%.", "At Sr, Mg1, Mg2, Sn1, Sn2 and Sn3, a coarser mesh of k-points may change the gradient by up to a quarter, or by 0.04 × 10²¹ V/m² where it is small.", "Where the asymmetry is near 1, Vzz's sign and axis say little."]}, "run_times": {"this_property": ["r²SCAN single point with electric field gradients, 2 runs (10 atoms): 16 s (648 k-points) and 23 s (1,440 k-points) on 16 vCPUs (AMD EPYC)."]}}